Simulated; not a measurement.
{"formula": "Mg5MnRh6", "space_group": "Cmmm", "property": "plasma frequency and Fermi velocity", "method": {"name": "r²SCAN", "program": "Our DFT code and BoltzTraP2 26.3.1", "known_error": "In our tests on 28 metals, its plasma frequencies missed the measured ones by 13% in the median and were mostly too high, most of all in the magnets Fe and FeSn, at 1.7 and 2.6 times the measured."}, "notes": ["BoltzTraP2 interpolated the bands from 11105 irreducible k-points. The sums over the Fermi surface are at 300 K, without spin–orbit coupling, averaged over magnetic domains. The plasma frequency is Drude's, unscreened. All electrons are taken to have one mean free path λ, which isn't calculated. Correlations that make electrons heavier are left out.", "These are the figures of the magnetic order that is given, and can change much with that order.", "The remaining notes are on the crystal's structure and ground state.", "r²SCAN can give a metal moments that are too large, or that the real one lacks, and can choose the wrong order."], "values": {"plasma_frequency_eV": 4.18, "rms_fermi_velocity_1e5_m_per_s": 4.56, "resistivity_times_mean_free_path_1e-16_ohm_m2": 14.1, "lowest_plasma_frequency_eV": 4.14, "highest_plasma_frequency_eV": 4.26, "resistivity_times_mean_free_path_along_best_axis_1e-16_ohm_m2": 13.6, "resistivity_times_mean_free_path_along_worst_axis_1e-16_ohm_m2": 14.6}, "structure": {"cell": {"a": 4.345, "b": 13.039, "c": 6.154}, "sites": [["Mg", "2a", 0, 0, 0], ["Mg", "4i", 0, 0.3333, 0], ["Mg", "4j", 0, 0.3318, 0.5], ["Mn", "2d", 0, 0, 0.5], ["Rh", "4l", 0, 0.5, 0.2584], ["Rh", "8n", 0, 0.1634, 0.2528]], "relaxed_in": "r²SCAN", "starting_structure": "a calculated one from the Alexandria database"}, "ground_state": {"method": "r²SCAN", "program": "our DFT code", "energy_above_hull_meV_per_atom": 0, "magnetic_order": "antiferromagnetic"}, "repeats": [{"of": "a sum over the Fermi surface", "report": ["Fermi surface at 300 K, on the structure that our DFT code relaxed, by BoltzTraP2 on VASP's bands in r²SCAN without spin–orbit coupling, averaged over magnetic domains.", "The plasma frequency is 4.05 eV along a, 3.98 along c and 3.91 along b, with a root mean square of 3.98. The root-mean-square velocity is 4.35 × 10⁵ m/s. On its own k-mesh and at 300 K, this sum has 0.47 states per eV and atom at the Fermi level.", "With one mean free path for all electrons, the resistivity times that path is 14.3 × 10⁻¹⁶ Ω m² along a, 14.9 along b and 15.2 along c, with a harmonic mean of 14.8.", "Each run chooses its own uniform k-mesh, which here has 5,120 points, so part of any difference from another run may be the mesh's.", "These figures aren't quite converged: between the two densest k-meshes that this tool runs, the lowest, the middle and the highest plasma frequency differ by 0.27, 0.18 and 0.14 eV, and their root mean square by 5%.", "A check of the slopes at some points suggests that the interpolation makes the plasma frequency about 5% too low."], "run_times": {"this_calculation": ["BoltzTraP2, band interpolation and Boltzmann transport, 4 runs (24 atoms): from 5 s (24 bands, 185 irreducible k-points) to 20 s (24 bands, 1,370 irreducible k-points) on 4 vCPUs (AMD EPYC), summing to 43 s."]}}], "notes_on_the_results": {"notes": ["The plasma frequency is 4.26 eV along a, 4.15 along c and 4.14 along b, with a root mean square of 4.18. On their own k-mesh, these sums have 0.47 states per eV and atom at the Fermi level.", "The resistivity times λ is 13.6 × 10⁻¹⁶ Ω m² along a, 14.0 along b and 14.6 along c, with a harmonic mean of 14.1."]}, "run_times": {"this_property": ["Our DFT code, r²SCAN single point with band energies, 70 runs (24 atoms, 240 k-points, spin-polarised): from 65 s (bands at 69 k-points) to 2.5 min (bands at 292 k-points) on 16 vCPUs (AMD EPYC), summing to 2.4 h.", "BoltzTraP2, band interpolation and Boltzmann transport, 4 runs (24 atoms): from 4 s (22 bands, 69 irreducible k-points) to 14 s (24 bands, 1,370 irreducible k-points) on 4 vCPUs (AMD EPYC), summing to 32 s.", "BoltzTraP2, band interpolation and Boltzmann transport, 2 runs (24 atoms, 24 bands): 51 s (3,807 irreducible k-points) and 7.4 min (11,105 irreducible k-points) on 32 vCPUs (AMD EPYC).", "Together these used 42 vCPU-hours."]}}